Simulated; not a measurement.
{"formula": "Cr2O3", "space_group": "R-3c", "property": "the elastic constants, and the bulk, shear and Young's moduli", "method": {"name": "small strains, starting from the crystal as relaxed in optB86b-vdW", "program": "VASP 6.6.1", "run_in": "optB86b-vdW", "as_run": ["VASP strained the relaxed crystal, in optB86b-vdW."], "in_general": "The cell is strained slightly along each independent direction, its atoms are relaxed, and the elastic constants are read from the stresses, in the ground state's own method and magnetic order. The moduli are Hill's means for a dense polycrystal at 0 K. They say how a perfect crystal gives at first, and nothing of when it yields or breaks. Our DFT code, VASP or ABINIT gives the forces and stresses, and our own scripts fit the constants to them. Outside our DFT code they also relax the atoms, and they correct VASP's stress for its cutoff."}, "notes": ["VASP strained the relaxed crystal, in optB86b-vdW."], "structure": {"cell": {"a": 4.898, "c": 13.753}, "sites": [["Cr", "12c", 0, 0, 0.1551], ["O", "18e", 0.313, 0, 0.25]], "relaxed_in": "optB86b-vdW", "starting_structure": "a measured one from the Crystallography Open Database"}, "values": {"bulk_modulus_in_GPa": 215, "shear_modulus_in_GPa": 99, "Young's_modulus_in_GPa": 257}, "notes_on_the_results": {"notes": ["Elastic constants in GPa (atoms relaxed under strains of about 1%, x along a and y in the plane of a and b): C₁₁ = 310, C₁₂ = 136, C₁₃ = 181, C₃₃ = 336, C₄₄ = 147, C₁₄ = −31.9.", "A polycrystal, by Hill's mean: bulk modulus 215 GPa, shear modulus 98.8 GPa, Young's modulus 257 GPa, Poisson's ratio 0.30."]}, "run_times": {"this_calculation": ["The learned potential PET-OMat, finite-difference Hessian to precondition DFT's relaxation, 5 runs (10 atoms): 8 to 10 s each on 4 vCPUs, summing to 44 s.", "VASP, optB86b-vdW relaxation in a fixed cell for the elastic constants, 5 runs (10 atoms, 6×6×6 k-mesh, spin-polarised): from 2.8 min (3 steps) to 10 min (4 steps) on 16 vCPUs, summing to 38 min.", "Together these used 10 vCPU-hours."]}}